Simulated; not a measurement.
{"formula": "Mn2AuS4", "space_group": "Fd-3m", "property": "Bader charges", "method": {"name": "r²SCAN, with Bader's analysis of the density", "program": "our DFT code", "known_error": "In our tests on over 100 crystals, our DFT code's and VASP's mean charges of an element differed by 0.01 e in the median, and by about 0.3 e at most, in perchlorates, where our DFT code's match a calculation with all the electrons."}, "notes": ["A Bader charge is not an oxidation state: in a salt it's usually smaller, and in an alloy it also counts how the atoms share the space.", "Our own script averages the atoms' charges, and gives any maximum of the density on a bond between two like atoms of a non-metal or metalloid to those atoms.", "Electrons between the atoms, as in an electride, count as an atom's unless the density has a maximum there.", "The values leave out spin–orbit coupling.", "The remaining notes are on the crystal's structure and ground state.", "Without a U, r²SCAN can turn an insulating sulfide or selenide with moments into a metal, as r²SCAN did GaV₄S₈ in our tests, though most such metals had no gap in HSE06 either.", "r²SCAN can give a metal moments that are too large, or that the real one lacks, and can choose the wrong order."], "values": {"mean_charges_e": {"Mn": 1.34, "Au": 0.28, "S": -0.74}, "mean_basin_volumes_Å3": {"Mn": 9.9, "Au": 23.5, "S": 22.0}}, "structure": {"origin_choice": 2, "cell": {"a": 10.167}, "sites": [["Mn", "16c", 0, 0, 0], ["Au", "8b", 0.375, 0.375, 0.375], ["S", "32e", 0.2375, 0.2375, 0.2375]], "relaxed_in": "r²SCAN", "starting_structure": "a calculated one from the Alexandria database"}, "ground_state": {"method": "r²SCAN", "program": "our DFT code", "energy_above_hull_meV_per_atom": 47, "magnetic_order": "ferromagnetic"}, "run_times": {"this_property": ["Our DFT code, r²SCAN single point with Bader charges (14 atoms, 7×7×7 k-mesh, spin-polarised): 67 s on 4 vCPUs (AMD EPYC)."]}}